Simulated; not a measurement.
{"formula": "ZnIn2Se4", "space_group": "I-4", "property": "surface energy and band edges", "of": {"face": "(1 1 0)", "terminations": ["Se, with ZnIn at 0.19 Å beneath it as cut", "Se, with In at 0.09 Å beneath it as cut"]}, "method": {"name": "r²SCAN+rVV10 on a slab", "program": "dft"}, "notes": ["The cut breaks 4.3 In–Se (2.60 Å) and 2.1 Zn–Se (2.46 Å) bonds per nm², for the two new faces together.", "The slab's two sides differ, so its energy and stress are their means, and any pair of numbers is in the order of the terminations.", "The slab is bare and stoichiometric. A learned potential (PET-OMat) chose its cut.", "The remaining notes are on the crystal's structure and ground state.", "The gap in r²SCAN+rVV10 is typically 20 to 30% too narrow, by our tests."], "caution": "Some of these results are doubtful; see the notes after them.", "values": {"mean_surface_energy_J_per_m2": null, "ionisation_energy_eV": null, "electron_affinity_eV": null}, "structure": {"cell": {"a": 5.702, "c": 11.535}, "sites": [["Zn", "2a", 0, 0, 0], ["In", "2b", 0, 0, 0.5], ["In", "2c", 0, 0.5, 0.25], ["Se", "8g", 0.2153, 0.2635, 0.8685]], "relaxed_in": "r²SCAN+rVV10", "starting_structure": "a measured one from the Crystallography Open Database", "slab": {"atoms": 42, "thickness_A": 24.2, "surface_cell": {"a": 7.04, "b": 7.04, "gamma": 110.1}}}, "ground_state": {"method": "r²SCAN+rVV10", "program": "dft", "energy_above_hull_meV_per_atom": 0, "magnetic_order": "none"}, "notes_on_the_results": {"notes": ["As cut, the slab has an electric field inside, from a polar cut or from charge that passes between its sides, and it wasn't relaxed. Another termination of this face needn't have one. Such a field tilts a slab's levels, and makes its energy depend on its thickness. So its figures are unreliable, and none is given as a value."], "on_the_method": {"known_error": "None applies, since it gives no value."}}, "run_times": {"this_property": ["The learned potential PET-OMat, first guess at the structure, which DFT may not use (7 atoms): 10 s on 4 vCPUs (AMD EPYC).", "The learned potential PET-OMat, screening and relaxations of candidate slabs, 4 runs (at most 128 atoms): from 44 s (1 face) to 4.1 min (14 faces) on 16 vCPUs, summing to 7.1 min.", "r²SCAN+rVV10 single point, 24 runs: from 8 s (14 atoms, 40 k-points) to 2.8 min (56 atoms, 50 k-points, cell with vacuum) on 16 vCPUs, summing to 22 min.", "r²SCAN+rVV10 single point, 5 runs: from 10 s (7 atoms, 72 k-points) to 17 s (7 atoms, 80 k-points) on 4 vCPUs (AMD EPYC), summing to 66 s.", "r²SCAN+rVV10 relaxation in a fixed cell, 6 runs (cell with vacuum): from 27 s (28 atoms, 6 k-points, 5 steps) to 2.3 min (84 atoms, 4 k-points, 8 steps) on 16 vCPUs (AMD EPYC), summing to 6.8 min.", "r²SCAN+rVV10 single point with band energies, 3 runs (cell with vacuum): from 78 s (42 atoms, 8 k-points, bands at 18 k-points) to 3.8 min (84 atoms, 6 k-points, bands at 14 k-points) on 16 vCPUs (AMD EPYC), summing to 7.3 min.", "r²SCAN+rVV10 single point with band energies, 2 runs (7 atoms, bands at 1 k-point): 9 s (75 k-points) and 10 s (4×4×4 k-mesh) on 4 vCPUs (AMD EPYC).", "HSE06 single point, 4 runs: from 18 s (7 atoms, 75 k-points) to 3.4 min (56 atoms, 4 k-points, cell with vacuum) on 16 vCPUs, summing to 9.0 min.", "Together these used 14 vCPU-hours.", "These runs were for 7 cuts of its faces together."]}}